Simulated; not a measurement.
{"formula": "Cu6MnTaTe8", "space_group": "P-4m2", "property": "relaxed structure and formation energy", "method": {"name": "r²SCAN+rVV10", "program": "dft"}, "notes": ["A learned potential took the relaxation's first steps, and DFT finished it. No distortion of lower symmetry was looked for, except any that an order of spins or orbitals brings, so the crystal may be unstable against one.", "The values with spin–orbit coupling rest on a further run, with no atom moved and the spins started along c. All the others leave it out.", "The hull is built from a list of measured and predicted phases of these elements, in the same method. Most of those were relaxed by a learned potential and then loosely by DFT, which in a few left the potential's cell as it was.", "In our tests the cohesive energies of 22 transition metals missed by 0.4 eV per atom on average, and a compound carries its elements' errors in proportion.", "A label such as Cu1 counts that element's sites, in the structure's order.", "Our list of phases has no other structure of this formula, so none was compared.", "r²SCAN+rVV10 can give a metal moments that are too large, or that the real one lacks, and can choose the wrong order."], "caution": "Some of these results are doubtful; see the notes after them.", "structure": {"cell": {"a": 8.298, "c": 5.886}, "sites": [["Cu", "1a", 0, 0, 0], ["Cu", "1b", 0.5, 0.5, 0], ["Cu", "4i", 0.249, 0.249, 0.5], ["Mn", "1c", 0.5, 0.5, 0.5], ["Ta", "1d", 0, 0, 0.5], ["Te", "4j", 0.2613, 0, 0.2385], ["Te", "4k", 0.2448, 0.5, 0.2442]], "relaxed_in": "r²SCAN+rVV10", "before_relaxation": {"source": "a calculated one, made by putting other elements into a structure from the Materials Project or the Crystallography Open Database and relaxing it with the learned potential PET-OMat", "space_group": "P-4m2", "cell": {"a": 8.442, "c": 5.974}, "sites": [["Cu", "1a", 0, 0, 0], ["Cu", "1b", 0.5, 0.5, 0], ["Cu", "4i", 0.248, 0.248, 0.5], ["Mn", "1c", 0.5, 0.5, 0.5], ["Ta", "1d", 0, 0, 0.5], ["Te", "4j", 0.2586, 0, 0.2404], ["Te", "4k", 0.2517, 0.5, 0.2524]]}}, "values": {"formation_energy_eV_per_atom": -0.222, "energy_above_hull_meV_per_atom": 29, "cohesive_energy_eV_per_atom": 3.76, "band_gap_eV": 0.0, "states_at_fermi_level_per_eV_per_atom": 0.15, "unenhanced_sommerfeld_coefficient_mJ_per_K2_per_mol_of_atoms": 0.36, "density_g_per_cm3": 6.71, "volume_Å3_per_atom": 25.33, "magnetic_order": "antiferromagnetic", "kind_of_order_is_decided_in_this_method": true, "net_moment_μB_per_formula_unit": 0.0, "formation_energy_with_spin_orbit_eV_per_atom": -0.218, "band_gap_with_spin_orbit_eV": 0.0, "states_at_fermi_level_with_spin_orbit_per_eV_per_atom": 0.2, "dimensions_of_bonding": 3, "is_polar": false, "nearest_neighbours_Å": {"Cu–Te": 2.56, "Mn–Te": 2.6, "Ta–Te": 2.66}, "neighbours": {"Cu1": "4 Te at 2.58 Å and 2 Ta at 2.94 Å [CuTe₄ tetrahedron, angles 107 to 114°]", "Cu2": "4 Te at 2.56 Å and 2 Mn at 2.94 Å [CuTe₄ tetrahedron]", "Cu3": "4 Te (2 at 2.57 and 2 at 2.58 Å), 1 Ta at 2.92 Å and 1 Mn at 2.95 Å [CuTe₄ tetrahedron, angles 107 to 115°]", "Mn": "4 Te at 2.60 Å and 6 Cu (2 at 2.94 and 4 at 2.95 Å) [MnTe₄ tetrahedron]", "Ta": "4 Te at 2.66 Å and 6 Cu (4 at 2.92 and 2 at 2.94 Å) [TaTe₄ tetrahedron]", "Te1": "3 Cu at 2.58 Å and 1 Ta at 2.66 Å", "Te2": "3 Cu (1 at 2.56 and 2 at 2.57 Å) and 1 Mn at 2.60 Å"}, "lowest_mixture_of_other_formulas": [{"formula": "Cu3TaTe4", "space_group": "P-43m", "share_of_atoms": 0.5, "formation_energy_eV_per_atom": -0.295, "structure_is_from": "the Materials Project"}, {"formula": "Cu5Te4", "space_group": "Pmm2", "share_of_atoms": 0.281, "formation_energy_eV_per_atom": -0.076, "structure_is_from": "our own calculations"}, {"formula": "CuMn2Te4", "space_group": "Fd-3m", "share_of_atoms": 0.219, "formation_energy_eV_per_atom": -0.376, "structure_is_by_analogy": true}], "energy_above_that_mixture_meV_per_atom": 29}, "notes_on_the_results": {"notes": ["The states at the Fermi level are averaged over about 0.1 eV. Its bands overlap so little that this average may be what gives it most of them, so they and the Sommerfeld coefficient are only rough.", "Through its 4 Te, Cu1 shares edges with 2 Ta, and corners with 8 Cu (Cu–Te–Cu 107°). Through its 4 Te, Cu2 shares edges with 2 Mn, and corners with 8 Cu (Cu–Te–Cu 109°). Through its 4 Te, Cu3 shares edges with 1 Mn and 1 Ta, and corners with 8 Cu (Cu–Te–Cu 107 to 109°). Through its 4 Te, Mn shares edges with 6 Cu. Through its 4 Te, Ta shares edges with 6 Cu.", "The formation energy is relative to fcc Cu, antiferromagnetic δ-Mn (lower in r²SCAN+rVV10 than its usual form), bcc Ta and trigonal Te.", "Any gap is under 0.05 eV, as the valence and conduction bands touch or nearly do. They are at most 0.01 eV apart.", "With spin–orbit coupling it has no gap, as the valence and conduction bands overlap by at least 0.06 eV. Without it there is none, as they touch.", "Its bands, in r²SCAN+rVV10, touch or overlap only slightly, and that functional can close a real gap."], "on_the_method": {"known_error": "On compounds with a large volume per atom in our tests, it missed measured formation enthalpies by 0.06 eV per atom and volumes by 1.7% on average. Its competing phases and elements may have used any of our builds. Put on one zero, their energies agreed within 0.13 meV per atom in nine of ten, but about one magnetic run in fifty ended in another state."}}, "run_times": {"relaxation_and_ground_state": ["The learned potential PET-OMat, first guess at the structure, which DFT may not use (16 atoms): 9 s on 4 vCPUs (Intel Xeon).", "r²SCAN+rVV10 single point, 2 runs (16 atoms, spin-polarised): 29 s (24 k-points) and 32 s (54 k-points, light settings) on 4 vCPUs.", "r²SCAN+rVV10 single point, 14 runs (spin-polarised): from 17 s (16 atoms, 54 k-points, light settings) to 2.4 min (32 atoms, 216 k-points) on 16 vCPUs, summing to 11 min.", "r²SCAN+rVV10 relaxation, 7 runs (spin-polarised): from 66 s (32 atoms, 72 k-points, 4 steps) to 3.0 min (32 atoms, 64 k-points, 5 steps) on 16 vCPUs, summing to 16 min.", "r²SCAN+rVV10 single point with band energies, 2 runs (32 atoms, 216 k-points, spin-polarised): 2.5 min (bands at 7 k-points) and 3.4 min (bands at 54 k-points) on 16 vCPUs (AMD EPYC).", "r²SCAN+rVV10 single point with density of states (32 atoms, 45 k-points, 360-point k-mesh for the density of states, spin-polarised): 4.2 min on 16 vCPUs (AMD EPYC).", "r²SCAN+rVV10+SOC single point with density of states (32 atoms, 45 k-points, 360-point k-mesh for the density of states): 6.6 min on 16 vCPUs (AMD EPYC).", "r²SCAN+rVV10+SOC single point with band energies (32 atoms, 45 k-points, bands at 9 k-points): 2.4 min on 16 vCPUs (AMD EPYC).", "Together these used 12 vCPU-hours."]}}